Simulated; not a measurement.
{"formula": "TaP2NCl12", "space_group": "C2/c", "property": "effective masses", "method": {"name": "r²SCAN+rVV10 without spin–orbit coupling or phonons, as the bare bands' conductivity masses, averaged over each edge's carriers at 300 K", "program": "The DFT code and BoltzTraP2 26.3.1"}, "notes": ["A carrier's mass is the harmonic mean over directions.", "The distance to the next band is the least at one k-point, among the states within 0.1 eV of the edge.", "A density-of-states mass gives the effective density of states at 300 K, and can lie under the conductivity mass where a band isn't parabolic.", "Spin–orbit coupling on its heavy atoms can change the masses markedly.", "Values are capped at 50 mₑ. A heavier mass is only rough, and the interpolation's noise can make it far too light.", "Coordinates of k are in the reciprocal axes of the conventional cell.", "The remaining notes are on the crystal's structure and ground state.", "In a crystal of molecules, the gap in r²SCAN+rVV10 was typically 35 to 45% narrower than by G₀W₀ in our tests."], "caution": "Some of these results are doubtful; see the notes after them.", "values": {"electron_mass_mₑ": 5.0, "electron_masses_by_direction_mₑ": {"at 16° from [10−1]": 3.3, "at 10° from [101]": 5.5, "along b": 8.6}, "electron_density_of_states_mass_mₑ": 3.4, "effective_density_of_conduction_states_at_300_K_per_cm3": 1.6e+20, "conduction_bottom_at": "Γ", "distance_to_the_next_conduction_band_eV": 0.0, "hole_mass_mₑ": 14, "hole_masses_by_direction_mₑ": {"at 7° from c": 6.0, "at 7° from the normal to the bc plane": 39, "along b": "over 50"}, "hole_density_of_states_mass_mₑ": 13, "effective_density_of_valence_states_at_300_K_per_cm3": 1.2e+21, "valence_top_at": "zone-boundary point k = (1, 0, 0)", "distance_to_the_next_valence_band_eV": 0.0}, "structure": {"cell": {"a": 13.353, "b": 8.493, "c": 14.904, "beta": 104.41}, "sites": [["Ta", "4a", 0, 0, 0], ["P", "8f", 0.1135, 0.4224, 0.2711], ["N", "4e", 0, 0.3637, 0.25], ["Cl", "8f", 0.0407, 0.2708, 0.5068], ["Cl", "8f", 0.0725, 0.0186, 0.1606], ["Cl", "8f", 0.1323, 0.3642, 0.8258], ["Cl", "8f", 0.1628, 0.061, 0.9728], ["Cl", "8f", 0.1679, 0.4286, 0.1598], ["Cl", "8f", 0.2046, 0.2794, 0.3575]], "relaxed_in": "r²SCAN+rVV10", "starting_structure": "a measured one from the Crystallography Open Database"}, "ground_state": {"method": "r²SCAN+rVV10", "program": "dft", "energy_above_hull_meV_per_atom": 0, "magnetic_order": "none"}, "notes_on_the_results": {"notes": ["Holes, whose edge lies at the zone-boundary point k = (1, 0, 0): 6.02 mₑ at 7° from c, 39.0 at 7° from the normal to the bc plane and 56 along b, with a harmonic mean of 14.3. Their density-of-states mass, with all bands and valleys, is 13.4 mₑ. At the edge's own wavevector, the next band lies 0.08 eV lower. Among the states within 0.1 eV of the edge, that vertical distance falls to zero.", "A check of the slopes at some points suggests that the interpolation makes the holes about 9% too heavy."], "on_the_method": {"known_error": "We have no test on crystals of molecules or on bands as narrow as its electrons' and holes', whose masses depend strongly on the functional, and whose real carriers often hop as small polarons."}}, "run_times": {"this_property": ["r²SCAN+rVV10 single point with band energies, 5 runs (32 atoms, 15 k-points): from 13 s (bands at 23 k-points) to 95 s (bands at 177 k-points) on 16 vCPUs, summing to 4.0 min.", "BoltzTraP2, band interpolation and Boltzmann transport (32 atoms, 17 bands, 307 irreducible k-points): 6 s on 4 vCPUs (Intel Xeon).", "Together these used 65 vCPU-minutes."]}}